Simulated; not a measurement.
{"material": "Bi(0001) on SnO(001) (litharge structure)", "family": "metal films on oxides and halides", "design": {"metal": "Bi(0001)", "substrate": "SnO(001)"}, "interface": "Bi(0001) on SnO(001) (litharge structure)", "metal_structure": "α-arsenic", "model": "A clean film on a clean face, at 0 K. It is strained to a common cell with at least six of its atoms to a layer, and never to a smaller one or a multiple of that, even where the two lattices match, so it usually meets the face at many different sites. The work of adhesion is the work to part them, or twice the metal's surface energy if that is less. The contact angle follows from it by the Young–Dupré equation.", "method": "r²SCAN+rVV10 with PAW, in the DFT code. The learned potential PET-MAD searched for the face's reconstruction and the film's placing, and DFT relaxed the lowest that it found, with the ceramic's lower half held and the film's outer layers rigid. There is no dipole correction. Each material's crystal, the ceramic's surface energy and the metal's were calculated once beforehand, and aren't among this design's timed runs. The crystals are from the DFT code, and a surface energy whose method isn't given above is from the DFT code.", "check_against_measurements": {"summary": "The work of adhesion was compared with published wetting, mostly read at second hand (Harding 1970, Ogino 1973, Li 1992, Gladkikh 2015, and others). Nearly all is of liquid drops, whose works were divided by 0.78, the median ratio of the liquids' measured tensions to the calculated surface energies. On 46 pairs, changes were 0.73 J/m² off, against 0.84 for predicting none, but changes of substrate alone were no better than predicting none, and Fe, Co and Ni on silica came out about 1 J/m² too low. So the least change is supported only for a change of metal. A single contact angle, fitted to all pairs, does better, at 0.60. Pairs that reacted in the laboratory were left out, though some are allowed here, such as Ti on MgO. The angle was not scored, and the height and the barrier are unchecked. Three pairs that were found later, on Y₂O₃ and BaTiO₃, were missed by 0.4 to 0.6 J/m², and leave those figures nearly as they are. Only 16 of the listed crystals were compared, so the rest are unchecked, as are films of Sb, Bi and compounds.", "properties": {"work of adhesion": {"bar": "missed, with an error in a change of 0.73 J/m² where at most 0.45 was allowed, and 73% of signs right where 80% were needed", "least_change_taken_as_resolved": "0.8 J/m²"}}, "failed": {"a work of adhesion's change between two substrates": "an error in a change of 0.68 J/m², against a bar of 0.45 and 0.60 for predicting no change"}}, "warnings": ["There is no spin–orbit coupling, which weakens the bonds of metallic bismuth, and lowers the conduction edge of a compound of lead or bismuth."], "work_of_adhesion_J_per_m2": 0.35, "work_to_part_J_per_m2": 0.35, "work_to_part_before_sides_relax_J_per_m2": 0.36, "work_to_part_by_PET_MAD_J_per_m2": 0.12, "given_back_as_sides_relax_J_per_m2": {"film": 0.01, "ceramic": 0.0}, "contact_angle_degrees": 82, "metal_surface_energy_J_per_m2": 0.31, "ceramic_surface_energy_mean_of_both_faces_J_per_m2": 0.26, "first_layer_above_highest_ceramic_atom_angstrom": 2.92, "first_layer_to_nearest_ceramic_atom": {"Bi–Sn": {"least_angstrom": 3.52, "mean_angstrom": 3.65, "film_atoms": 8, "film_atoms_near_the_least": 7, "near_means_within_angstrom": 0.35}, "Bi–O": {"least_angstrom": 4.09, "mean_angstrom": 4.22, "film_atoms": 8, "film_atoms_near_the_least": 8, "near_means_within_angstrom": 0.35}}, "in_the_top_angstrom_of_a_cell_of_the_bare_face": "1 Sn", "area_angstrom2": 143.9, "film_principal_strains": [0.0488, -0.0312], "angle_as_laid_between_film_shortest_in_plane_bond_and_face_shortest_repeat_degrees": 0.0, "k_mesh": [4, 2, 1], "electron_barrier_with_HSE06_edges_eV": null, "ceramic_HSE06_gap_on_its_mesh_eV": 0.25, "barrier_range_over_the_middle_atoms_eV": null, "barrier_definition": "The bulk's HSE06 conduction edge, lined up on the electrostatic potential at the slab's middle atoms, less the slab's r²SCAN+rVV10 Fermi level. The range is the span of those atoms' line-ups. That span is between single sites of a thin, relaxed slab, and isn't the mean's error. In 173 test designs the innermost atoms alone moved the mean by at most about 0.25 eV.", "crystals": ["SnO is indexed in P4/nmm, with a = 3.793 Å, c = 4.761 Å, as DFT relaxed it. It started from the Crystallography Open Database's entry 1100021, which PET-MAD relaxed first.", "Bi is indexed in R-3m, with a = 4.521 Å, c = 12.034 Å, as DFT relaxed it. It started from the Crystallography Open Database's entry 9009658, which PET-MAD relaxed first."], "structure_relaxed_by_PET_MAD": {"cell_angstrom": [[7.586, 0.0, 0.0], [0.0, 18.964, 0.0], [0.0, 0.0, 31.399]], "elements": ["Sn", "Sn", "Sn", "Sn", "Sn", "Sn", "Sn", "Sn", "Sn", "Sn", "O", "O", "O", "O", "O", "O", "O", "O", "O", "O", "O", "O", "O", "O", "O", "O", "O", "O", "O", "O", "Sn", "Sn", "Sn", "Sn", "Sn", "Sn", "Sn", "Sn", "Sn", "Sn", "Sn", "Sn", "Sn", "Sn", "Sn", "Sn", "Sn", "Sn", "Sn", "Sn", "O", "O", "O", "O", "O", "O", "O", "O", "O", "O", "O", "O", "O", "O", "O", "O", "O", "O", "O", "O", "Sn", "Sn", "Sn", "Sn", "Sn", "Sn", "Sn", "Sn", "Sn", "Sn", "Bi", "Bi", "Bi", "Bi", "Bi", "Bi", "Bi", "Bi", "Bi", "Bi", "Bi", "Bi", "Bi", "Bi", "Bi", "Bi", "Bi", "Bi", "Bi", "Bi", "Bi", "Bi", "Bi", "Bi", "Bi", "Bi", "Bi", "Bi", "Bi", "Bi", "Bi", "Bi", "Bi", "Bi", "Bi", "Bi", "Bi", "Bi", "Bi", "Bi", "Bi", "Bi", "Bi", "Bi", "Bi", "Bi", "Bi", "Bi"], "positions_angstrom": [[7.586, 1.896, 5.5], [7.586, 5.689, 5.5], [7.586, 9.482, 5.5], [7.586, 13.274, 5.5], [7.586, 17.067, 5.5], [3.793, 1.896, 5.5], [3.793, 5.689, 5.5], [3.793, 9.482, 5.5], [3.793, 13.274, 5.5], [3.793, 17.067, 5.5], [7.586, 18.964, 6.658], [7.586, 3.792, 6.658], [7.586, 7.585, 6.658], [7.586, 11.378, 6.658], [7.586, 15.171, 6.658], [3.793, 18.964, 6.658], [3.793, 3.792, 6.658], [3.793, 7.585, 6.658], [3.793, 11.378, 6.658], [3.793, 15.171, 6.658], [1.896, 1.896, 6.658], [1.896, 5.689, 6.658], [1.896, 9.482, 6.658], [1.896, 13.275, 6.658], [1.896, 17.068, 6.658], [5.689, 1.896, 6.658], [5.689, 5.689, 6.658], [5.689, 9.482, 6.658], [5.689, 13.275, 6.658], [5.689, 17.068, 6.658], [1.896, 0.0, 7.811], [1.896, 3.793, 7.811], [1.896, 7.586, 7.811], [1.896, 11.378, 7.811], [1.896, 15.171, 7.811], [5.689, 0.0, 7.811], [5.689, 3.793, 7.811], [5.689, 7.586, 7.811], [5.689, 11.378, 7.811], [5.689, 15.171, 7.811], [0.003, 1.878, 10.689], [0.001, 5.672, 10.658], [0.001, 9.487, 10.653], [0.003, 13.282, 10.688], [0.005, 17.062, 10.687], [3.794, 1.905, 10.676], [3.795, 5.688, 10.69], [3.795, 9.473, 10.688], [3.794, 13.255, 10.679], [3.792, 17.06, 10.646], [7.588, 18.95, 11.872], [7.585, 3.779, 11.83], [7.584, 7.581, 11.776], [7.586, 11.383, 11.822], [7.588, 15.178, 11.87], [3.791, 18.962, 11.789], [3.794, 3.799, 11.855], [3.794, 7.583, 11.873], [3.793, 11.363, 11.859], [3.79, 15.163, 11.797], [1.9, 1.892, 11.849], [1.888, 5.684, 11.828], [1.886, 9.477, 11.822], [1.899, 13.268, 11.851], [1.909, 17.062, 11.835], [5.686, 1.888, 11.844], [5.698, 5.681, 11.839], [5.7, 9.481, 11.834], [5.687, 13.274, 11.846], [5.678, 17.062, 11.809], [1.923, 18.951, 12.99], [1.89, 3.79, 12.994], [1.866, 7.581, 12.982], [1.887, 11.366, 12.993], [1.921, 15.172, 12.991], [5.665, 18.949, 12.983], [5.7, 3.788, 12.995], [5.719, 7.581, 12.981], [5.703, 11.369, 12.994], [5.668, 15.175, 12.984], [7.525, 14.616, 16.092], [11.334, 12.292, 16.093], [7.522, 19.412, 16.093], [11.355, 17.014, 16.049], [7.546, 24.144, 16.074], [11.338, 21.736, 16.087], [7.548, 28.853, 16.076], [11.314, 26.496, 16.137], [8.766, 17.012, 17.627], [12.531, 14.662, 17.687], [8.754, 21.783, 17.677], [12.528, 19.368, 17.691], [8.724, 26.498, 17.713], [12.555, 24.103, 17.676], [8.751, 12.248, 17.685], [12.555, 28.887, 17.675], [9.736, 14.651, 20.275], [5.943, 12.28, 20.275], [9.736, 19.392, 20.275], [5.943, 17.021, 20.275], [9.736, 24.133, 20.275], [5.943, 21.762, 20.275], [9.736, 28.874, 20.275], [5.943, 26.504, 20.275], [7.208, 14.651, 21.888], [11.0, 12.28, 21.888], [7.208, 19.392, 21.888], [11.0, 17.021, 21.888], [7.208, 24.133, 21.888], [11.0, 21.762, 21.888], [7.208, 28.874, 21.888], [11.0, 26.504, 21.888], [8.472, 17.021, 24.286], [12.265, 14.651, 24.286], [8.472, 21.762, 24.286], [12.265, 19.392, 24.286], [8.472, 26.504, 24.286], [12.265, 24.133, 24.286], [8.472, 12.28, 24.286], [12.265, 28.874, 24.286], [9.736, 14.651, 25.899], [5.943, 12.28, 25.899], [9.736, 19.392, 25.899], [5.943, 17.021, 25.899], [9.736, 24.133, 25.899], [5.943, 21.762, 25.899], [9.736, 28.874, 25.899], [5.943, 26.504, 25.899]]}, "structure_relaxed_by_DFT": {"cell_angstrom": [[7.586, 0.0, 0.0], [0.0, 18.964, 0.0], [0.0, 0.0, 31.399]], "elements": ["Sn", "Sn", "Sn", "Sn", "Sn", "Sn", "Sn", "Sn", "Sn", "Sn", "O", "O", "O", "O", "O", "O", "O", "O", "O", "O", "O", "O", "O", "O", "O", "O", "O", "O", "O", "O", "Sn", "Sn", "Sn", "Sn", "Sn", "Sn", "Sn", "Sn", "Sn", "Sn", "Sn", "Sn", "Sn", "Sn", "Sn", "Sn", "Sn", "Sn", "Sn", "Sn", "O", "O", "O", "O", "O", "O", "O", "O", "O", "O", "O", "O", "O", "O", "O", "O", "O", "O", "O", "O", "Sn", "Sn", "Sn", "Sn", "Sn", "Sn", "Sn", "Sn", "Sn", "Sn", "Bi", "Bi", "Bi", "Bi", "Bi", "Bi", "Bi", "Bi", "Bi", "Bi", "Bi", "Bi", "Bi", "Bi", "Bi", "Bi", "Bi", "Bi", "Bi", "Bi", "Bi", "Bi", "Bi", "Bi", "Bi", "Bi", "Bi", "Bi", "Bi", "Bi", "Bi", "Bi", "Bi", "Bi", "Bi", "Bi", "Bi", "Bi", "Bi", "Bi", "Bi", "Bi", "Bi", "Bi", "Bi", "Bi", "Bi", "Bi"], "positions_angstrom": [[7.586, 1.896, 5.5], [7.586, 5.689, 5.5], [7.586, 9.482, 5.5], [7.586, 13.274, 5.5], [7.586, 17.067, 5.5], [3.793, 1.896, 5.5], [3.793, 5.689, 5.5], [3.793, 9.482, 5.5], [3.793, 13.274, 5.5], [3.793, 17.067, 5.5], [7.586, 18.964, 6.658], [7.586, 3.792, 6.658], [7.586, 7.585, 6.658], [7.586, 11.378, 6.658], [7.586, 15.171, 6.658], [3.793, 18.964, 6.658], [3.793, 3.792, 6.658], [3.793, 7.585, 6.658], [3.793, 11.378, 6.658], [3.793, 15.171, 6.658], [1.896, 1.896, 6.658], [1.896, 5.689, 6.658], [1.896, 9.482, 6.658], [1.896, 13.275, 6.658], [1.896, 17.068, 6.658], [5.689, 1.896, 6.658], [5.689, 5.689, 6.658], [5.689, 9.482, 6.658], [5.689, 13.275, 6.658], [5.689, 17.068, 6.658], [1.896, 0.0, 7.811], [1.896, 3.793, 7.811], [1.896, 7.586, 7.811], [1.896, 11.378, 7.811], [1.896, 15.171, 7.811], [5.689, 0.0, 7.811], [5.689, 3.793, 7.811], [5.689, 7.586, 7.811], [5.689, 11.378, 7.811], [5.689, 15.171, 7.811], [0.003, 1.876, 10.31], [-0.004, 5.675, 10.271], [-0.004, 9.493, 10.268], [0.003, 13.296, 10.307], [0.005, 17.069, 10.32], [3.792, 1.916, 10.288], [3.797, 5.703, 10.318], [3.797, 9.47, 10.319], [3.793, 13.254, 10.292], [3.787, 17.066, 10.26], [7.588, 18.953, 11.492], [7.586, 3.778, 11.429], [7.578, 7.585, 11.373], [7.585, 11.391, 11.42], [7.589, 15.184, 11.488], [3.787, 18.97, 11.385], [3.796, 3.808, 11.459], [3.795, 7.587, 11.5], [3.796, 11.362, 11.466], [3.788, 15.163, 11.391], [1.902, 1.897, 11.458], [1.885, 5.692, 11.438], [1.883, 9.479, 11.435], [1.901, 13.273, 11.457], [1.912, 17.067, 11.452], [5.684, 1.892, 11.449], [5.701, 5.688, 11.456], [5.702, 9.482, 11.455], [5.686, 13.278, 11.452], [5.673, 17.068, 11.428], [1.936, 18.961, 12.606], [1.89, 3.798, 12.602], [1.845, 7.586, 12.593], [1.883, 11.372, 12.601], [1.933, 15.173, 12.606], [5.649, 18.957, 12.595], [5.705, 3.791, 12.606], [5.734, 7.586, 12.606], [5.71, 11.379, 12.606], [5.654, 15.178, 12.596], [7.507, 14.58, 15.564], [11.324, 12.36, 15.528], [7.502, 19.449, 15.572], [11.377, 17.025, 15.464], [7.567, 24.19, 15.486], [11.332, 21.68, 15.519], [7.573, 28.821, 15.479], [11.286, 26.494, 15.59], [8.768, 17.014, 17.037], [12.512, 14.696, 17.156], [8.746, 21.825, 17.111], [12.507, 19.35, 17.163], [8.704, 26.506, 17.178], [12.555, 24.08, 17.069], [8.741, 12.214, 17.121], [12.557, 28.915, 17.06], [9.83, 14.649, 19.557], [6.037, 12.278, 19.557], [9.83, 19.39, 19.557], [6.037, 17.019, 19.557], [9.83, 24.131, 19.557], [6.037, 21.76, 19.557], [9.83, 28.872, 19.557], [6.037, 26.501, 19.557], [7.302, 14.649, 21.17], [11.094, 12.278, 21.17], [7.302, 19.39, 21.17], [11.094, 17.019, 21.17], [7.302, 24.131, 21.17], [11.094, 21.76, 21.17], [7.302, 28.872, 21.17], [11.094, 26.501, 21.17], [8.566, 17.019, 23.568], [12.359, 14.649, 23.568], [8.566, 21.76, 23.568], [12.359, 19.39, 23.568], [8.566, 26.501, 23.568], [12.359, 24.131, 23.568], [8.566, 12.278, 23.568], [12.359, 28.872, 23.568], [9.83, 14.649, 25.181], [6.037, 12.278, 25.181], [9.83, 19.39, 25.181], [6.037, 17.019, 25.181], [9.83, 24.131, 25.181], [6.037, 21.76, 25.181], [9.83, 28.872, 25.181], [6.037, 26.501, 25.181]]}, "notes_on_the_results": {"why_null": "Values of electron_barrier_with_HSE06_edges_eV and barrier_range_over_the_middle_atoms_eV that aren't known to be sound are left out."}, "run_times": ["search of a film's placings with PET-MAD (128 atoms): 122 s on 16 vCPUs (AMD EPYC).", "r²SCAN+rVV10 relaxation of a slab, 5 runs (48 to 128 atoms): 53 to 976 s each on 16 vCPUs (AMD EPYC).", "r²SCAN+rVV10 relaxation of a joined cell (128 atoms): 589 s on 32 vCPUs (Intel Xeon).", "r²SCAN+rVV10 relaxation of a bare slab, 2 runs (80 atoms): 86 to 172 s each on 16 vCPUs (AMD EPYC).", "r²SCAN+rVV10 relaxation of a bare film in the DFT code, 2 runs (48 atoms): 74 to 164 s each on 16 vCPUs (AMD EPYC).", "r²SCAN+rVV10 single point of a crystal (4 atoms): 4 s on 16 vCPUs (AMD EPYC).", "HSE06 single point of a crystal (4 atoms): 26 s on 16 vCPUs (Intel Xeon).", "r²SCAN+rVV10 single point of a joined cell (128 atoms): 86 s on 32 vCPUs (AMD EPYC)."]}